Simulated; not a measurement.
{"formula": "CaAgZn2F8", "space_group": "I-4m2", "property": "altermagnetism and spin splitting", "method": {"name": "r²SCAN", "program": "dft", "known_error": "Its classing of a given order agreed with a second analysis for all 137 antiferromagnets in our tests, so it is as sure as the calculated order and structure."}, "notes": ["These values belong to the calculated collinear order, which may well not be the real one, and another order would have others.", "The remaining notes are on the crystal's structure and ground state.", "r²SCAN can choose the wrong magnetic order, or give one to a crystal that really has none."], "caution": "The crystal's structure or ground state is in some doubt; see the notes after the results.", "values": {"is_altermagnet": false, "largest_spin_moment_within_a_sphere_μB": 0.59}, "structure": {"cell": {"a": 7.02, "c": 6.968}, "sites": [["Ag", "2a", 0, 0, 0], ["Ca", "2c", 0, 0.5, 0.25], ["Zn", "2b", 0, 0, 0.5], ["Zn", "2d", 0, 0.5, 0.75], ["F", "8i", 0.1926, 0, 0.687], ["F", "8i", 0.3085, 0, 0.0552]], "relaxed_in": "r²SCAN", "starting_structure": "a calculated one from the Alexandria database"}, "ground_state": {"method": "r²SCAN", "program": "dft", "energy_above_hull_meV_per_atom": 127, "magnetic_order": "antiferromagnetic"}, "notes_on_the_results": {"notes": ["In the calculated order, spins are opposed in half of the Ag–Ag pairs at 6.06 Å and in none at 6.97 Å. The real crystal's pattern can be another.", "It isn't an altermagnet, since a translation takes one spin's atoms to the other's, which makes the two spins' bands the same at every k-point. None of the orders that were searched is one.", "The remaining notes are on the crystal's structure and ground state.", "Without a U, the gap in r²SCAN of a compound with moments on an open d shell can be several times too narrow."]}}